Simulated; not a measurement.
{"formula": "NaDySe2", "space_group": "R-3m", "property": "point defect", "of": {"defect": "Dy vacancy"}, "method": {"name": "HSE06 supercell at one k-point, with the atoms held where r²SCAN+rVV10 left them after a search in PBEsol, and corrected for its size", "program": "VASP 6.6.1, with our DFT code for the band gap and the permittivities, and pydefect 0.10.1 for the correction", "known_error": "This sort of defect wasn't checked systematically, but donors' levels deeper than 0.1 eV were 0.3 eV from measured ones on average, and anion vacancies' 0.5 eV; it binds localised holes less deeply than our study in r²SCAN, by up to 2 eV in the widest gaps."}, "notes": ["Charges from +3 to −3 were calculated, in a supercell of 48 atoms whose images lie 11.0 Å apart. There, at one mean-value k-point, away from Γ, VASP relaxed 32 defect structures with PBEsol, and then, with r²SCAN+rVV10, the best at each charge that the defect held. A relaxation stops, often at its first step in the second functional, once it is predicted to gain under 4 meV more in the first or 8 meV in the second, and that gain is counted. One that runs out of steps may have up to 50 meV left. The size correction (after Kumagai and Oba) uses a static permittivity of 8.8 to 15.2 by axis.", "The remaining notes are on the crystal's structure and ground state.", "Dy is calculated as trivalent, with its 4f electrons held in the core, so their moment and levels are left out. Its PAW file is pslibrary's, regenerated with an added f projector that was set by agreement with VASP.", "The gap in r²SCAN+rVV10 is usually too narrow, but the 4f levels that are left out, above all Pr's and Tb's, can really lie inside a wide gap, and make the real one narrower still."], "caution": "Some of these results are doubtful; see the notes after them.", "values": {"host_band_gap_eV": 2.62, "stable_charges": null, "transition_levels": [{"charges": "+3/+1", "above_valence_band_eV": null, "below_conduction_band_eV": null}, {"charges": "+1/-1", "above_valence_band_eV": null, "below_conduction_band_eV": null}, {"charges": "-1/-3", "above_valence_band_eV": 1.06, "below_conduction_band_eV": 1.55}]}, "structure": {"cell": {"a": 4.103, "c": 20.584}, "sites": [["Na", "3a", 0, 0, 0], ["Dy", "3b", 0, 0, 0.5], ["Se", "6c", 0, 0, 0.2442]], "relaxed_in": "r²SCAN+rVV10", "starting_structure": "a calculated one from the Materials Project"}, "ground_state": {"method": "r²SCAN+rVV10", "program": "our DFT code", "energy_above_hull_meV_per_atom": 0, "magnetic_order_without_4f_moments": "none"}, "notes_on_the_results": {"notes": ["VASP then ran HSE06 on six of the defect's structures and on the perfect cell, with the atoms held. Those are the states that were stable in r²SCAN or might become so, and the hybrid hasn't tested any other charge. The valence-band top is the perfect cell's highest level, moved by r²SCAN's step from its k-point to the true top, and the gap of 2.6 eV is HSE06's by our DFT code. The 4f electrons of Dy are held in the core, so any band edge, level or trapping that they would bring is left out.", "As the Fermi level rises through the gap, the defect's charge seems to go from +3 to +1, then −1, then −3. (+3/+1) isn't settled, and came out 0.27 eV above the valence-band top and 2.35 eV below the conduction-band bottom. It takes more than one electron at once, but there the charge +2 lies 0.02 eV higher, so near that a negative U isn't shown. (+1/−1) isn't settled: at a charge of 0, its hole might trap itself in so polar a crystal, and no distortion that would trap it was calculated. Whatever that state's energy, the charges +1 and −1 cross 0.90 eV above the valence-band top and 1.72 eV below the conduction-band bottom, so the acceptor level is at least that deep. The charge of +1 may not be stable at all, since the state at a charge of 0 may lie lower. (−1/−3) lies 1.06 eV above the valence-band top and 1.55 eV below the conduction-band bottom. It takes more than one electron at once (negative U), and there the charge −2 lies 0.23 eV higher.", "Counting from the valence-band top, the study from r²SCAN+rVV10's energies, in the same gap, has (+3/+2) at 0.15 eV; (+2/+1) at 0.20 eV; (+1/−2) unsettled at 0.78 eV; (−2/−3) at 1.20 eV. That study's energy at a charge of −2 isn't plain r²SCAN's, whose self-interaction tends to spread a carrier. The trapped hole's energy is taken from its orbital, as calculated in the same structure without that carrier.", "At a charge of −3, its 6 nearest Se (at first 2.86 Å away) move about 0.15 Å outwards. At a charge of −1, its 6 nearest Se (at first 2.86 Å away) move by up to 0.2 Å outwards and 0.7 Å inwards, and two Se have formed a bond of 2.43 Å. At a charge of +1, one Se atom nearby moves 2.4 Å, into the empty site, and then has 4 Se at 2.63 to 2.81 Å. At a charge of +3, one Se atom nearby moves 3.2 Å, into the empty site, and then has 5 Se at 2.40 to 2.75 Å.", "With self-interaction taken out, the study in r²SCAN traps a hole 1.20 eV from the valence-band top, at a charge of −2. Methods can differ by half an eV or more on such a carrier, even on one structure.", "At a charge of −1 or above, the vacancy's holes can bond the anions around it in many ways. So further starting structures brought those anions together, or moved one towards the empty site. The most promising new structures, if any, were also relaxed in r²SCAN+rVV10, and count where it finds them clearly lower. A still lower one isn't ruled out. That near the valence-band top, and at so high a charge, (+3/+1) may not lie in the gap at all, given the error of the correction for the cell's size.", "At a charge of +1 and +3 it has in effect become Se on Dy's site beside a vacancy of Se. No barrier to that change was calculated, so a plain vacancy may persist, with other levels. Only the nearest neighbours are listed, so longer bonds may be left out.", "The study in r²SCAN has these doubts, which the hybrid hasn't tested. With the Fermi level at the conduction-band bottom, Na on Dy's site and a distant vacancy of Na together cost 1.0 eV less, so there this vacancy may turn into such a pair.", "HSE06 often makes so wide a gap too narrow, by a few tenths of an eV or, in the widest, by over 2 eV, so levels may lie further from one edge or both than is given, and one just inside the true gap may be missed."]}, "run_times": {"this_property": ["Our DFT code, r²SCAN single point, 2 runs (4 atoms): 6 s (108 k-points) and 8 s (400 k-points) on 4 vCPUs (AMD EPYC).", "Our DFT code, r²SCAN single point with band energies, 3 runs (4 atoms): from 6 s (108 k-points, bands at 8 k-points) to 7 s (196 k-points, bands at 4 k-points) on 4 vCPUs (AMD EPYC), summing to 20 s.", "Our DFT code, HSE06 single point (4 atoms, 108 k-points): 13 s on 16 vCPUs (AMD EPYC).", "Our DFT code, r²SCAN DFPT Γ-point phonons, permittivity and Born charges with their ground state (4 atoms, 108 k-points, 864-point k-mesh for the field's response in a reduced basis, 1,176-point k-mesh for the sum of the electric susceptibility): 4.5 min on 4 vCPUs (AMD EPYC).", "pydefect, finite-size charge corrections, 50 runs: 2 to 4 s each on 4 vCPUs, summing to 2.1 min.", "Its runs, timed or not, include those on the perfect crystal, and the semilocal search for the defect's structures."]}}